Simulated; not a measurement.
{"formula": "GdVO4", "space_group": "I4_1/amd", "property": "the elastic constants, and the bulk, shear and Young's moduli", "method": {"name": "small strains, starting from the crystal as relaxed in LAK", "program": "VASP 6.6.1", "run_in": "LAK", "as_run": ["VASP strained the relaxed crystal, in LAK."], "in_general": "The cell is strained slightly along each independent direction, its atoms are relaxed, and the elastic constants are read from the stresses, in the ground state's own method and magnetic order. The moduli are Hill's means for a dense polycrystal at 0 K. They say how a perfect crystal gives at first, and nothing of when it yields or breaks. Our DFT code, VASP or ABINIT gives the forces and stresses, and our own scripts fit the constants to them. Outside our DFT code they also relax the atoms, and they correct VASP's stress for its cutoff."}, "notes": ["VASP strained the relaxed crystal, in LAK."], "caution": "Some of these results are doubtful; see the notes after them.", "structure": {"origin_choice": 2, "cell": {"a": 7.255, "c": 6.406}, "sites": [["Gd", "4a", 0, 0.75, 0.125], ["V", "4b", 0, 0.25, 0.375], ["O", "16h", 0, 0.0679, 0.2039]], "relaxed_in": "LAK", "starting_structure": "a measured one from the Crystallography Open Database"}, "values": {"bulk_modulus_in_GPa": 134, "shear_modulus_in_GPa": 51, "Young's_modulus_in_GPa": 135}, "notes_on_the_results": {"notes": ["Elastic constants in GPa (atoms relaxed under strains of about 1%, x along a and y in the plane of a and b): C₁₁ = 242, C₁₂ = 45.8, C₁₃ = 85.3, C₃₃ = 307, C₄₄ = 46.6, C₆₆ = 17.0.", "A polycrystal, by Hill's mean: bulk modulus 134 GPa, shear modulus 50.5 GPa, Young's modulus 135 GPa, Poisson's ratio 0.33. The crystal is so anisotropic that the mean is only a rough guide, since Reuss's and Voigt's bounds put the shear modulus between 40.6 and 60.4 GPa."]}, "run_times": {"this_calculation": ["The learned potential PET-OMat, finite-difference Hessian to precondition DFT's relaxation, 5 runs (12 atoms): 11 to 14 s each on 4 vCPUs (AMD EPYC), summing to 61 s.", "VASP, LAK relaxation in a fixed cell for the elastic constants, 5 runs (12 atoms, 5×5×5 k-mesh, spin-polarised): from 5.3 min (3 steps) to 22 min (6 steps) on 16 vCPUs, summing to 72 min.", "Together these used 19 vCPU-hours."]}}